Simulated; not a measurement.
{"formula": "PoO2", "space_group": "Fm-3m", "property": "point defect", "of": {"defect": "Y on Po's site"}, "method": {"name": "DD-RSH-CAM supercell at one k-point, with the atoms held where r²SCAN left them after a search in PBEsol, and corrected for its size", "program": "VASP 6.6.1, with our DFT code for the band gap and the permittivities, and pydefect 0.10.1 for the correction", "known_error": "Four deep acceptors' levels were 0.4 to 1.2 eV deeper than measured."}, "notes": ["Charges from +3 to −1 were calculated, in a supercell of 60 atoms whose images lie 10.2 Å apart. There, at one mean-value k-point, away from Γ, VASP relaxed 14 defect structures with PBEsol, and then, with r²SCAN, the best at each charge that the defect held. A relaxation stops, often at its first step in the second functional, once it is predicted to gain under 4 meV more in the first or 8 meV in the second, and that gain is counted. One that runs out of steps may have up to 50 meV left. The size correction (after Kumagai and Oba) uses a static permittivity of over 200.", "VASP then ran DD-RSH-CAM on four of the defect's structures and on the perfect cell, with the atoms held. Those are the states that were stable in r²SCAN or might become so, and the hybrid hasn't tested any other charge. The valence-band top is the perfect cell's highest level, moved by r²SCAN's step from its k-point to the true top, and the gap of 2.8 eV is DD-RSH-CAM's by our DFT code. These values leave out spin–orbit coupling, which narrows the ground state's gap by 0.62 eV. DD-RSH-CAM's share of exact exchange falls from 100% at short range to 13% at long range, which is the inverse of the crystal's electronic permittivity, and is half way between at 0.3 Å.", "This Y has no valence electron left to give once the defect's charge is −1, so at +3 the further holes are on the host's atoms. Only the nearest neighbours are listed, so longer bonds may be left out.", "In our tests on nine oxides of Zn, Cd or main-group metals, DD-RSH-CAM's gap was always wider than the measured one, by 0.7 eV on average. So this gap may be too wide, and levels may lie nearer one edge or both than is given.", "The remaining notes are on the crystal's structure and ground state.", "A real form can lie above another if it is made at high pressure or temperature. DFT can also misrank two forms, as r²SCAN puts rutile above anatase, and hcp Co above bcc.", "Nearly all the compounds of Po from which the hull is built are copies of like elements' compounds, so a missing competing phase is likelier than usual.", "Without spin–orbit coupling, the gap in r²SCAN of a compound of Pb, Bi or Po can be far wider than the real one, as it is in PbTe and Bi₂Te₃.", "With spin–orbit coupling a gap in r²SCAN is usually too narrow, so it needn't be nearer the real one than the gap without."], "caution": "Some of these results are doubtful; see the notes after them.", "structure": {"cell": {"a": 5.453}, "sites": [["Po", "4a", 0, 0, 0], ["O", "8c", 0.25, 0.25, 0.25]], "relaxed_in": "r²SCAN", "starting_structure": "a measured one from the Crystallography Open Database"}, "values": {"host_band_gap_eV": 2.83, "stable_charges": null, "transition_levels": [{"charges": "+3/+2", "above_valence_band_eV": null, "below_conduction_band_eV": null}, {"charges": "+2/-1", "above_valence_band_eV": null, "below_conduction_band_eV": null}]}, "ground_state": {"method": "r²SCAN", "program": "our DFT code", "energy_above_hull_meV_per_atom": 73, "magnetic_order": "none"}, "notes_on_the_results": {"notes": ["As the Fermi level rises through the gap, the defect's charge seems to go from +3 to +2, then −1. (+3/+2) isn't settled, and came out 0.86 eV above the valence-band top and 1.97 eV below the conduction-band bottom. (+2/−1) isn't settled: at a charge of 0, the search for a trapped hole found only one that has at most a quarter of its orbital on any one atom, and whose depth this method can't give. Whatever that state's energy, the charges +1 and −1 cross 1.14 eV above the valence-band top and 1.69 eV below the conduction-band bottom, so the acceptor level is at least that deep. The charge of +2 may not be stable at all, since the state at a charge of 0 may lie lower.", "Counting from the valence-band top, the study from r²SCAN's energies, in HSE06's gap of 2.6 eV, has (+3/−1) unsettled at 0.48 eV.", "At a charge of −1, it has 8 O at 2.38 Å, where Po had 8 O at 2.36 Å. At a charge of +2, with one unpaired electron and 90% of the atoms' spin on two O, it has 8 O at 2.24 to 2.37 Å, where Po had 8 O at 2.36 Å, and lies 0.4 Å off the site, and one O atom has moved 0.8 Å off its site, and two O have formed a bond of 1.37 Å. At a charge of +3, it has 8 O at 2.24 to 2.50 Å, where Po had 8 O at 2.36 Å, and 2 O atoms have moved 0.9 Å off their sites, and two O have formed a bond of 1.52 Å.", "At a charge of +2, DD-RSH-CAM leaves a force of 2.1 eV/Å, net of any in the perfect cell, on an atom, so that state might gain up to some tenths of an eV by relaxing.", "These further numbers aren't settled. By DD-RSH-CAM's own states, at +3, +2, +1 and −1, (+2/−1) lies 1.21 eV above the valence-band top.", "The remaining notes are on the crystal's structure and ground state.", "Its volume ends 9% smaller than in the measured structure from which it began, which is beyond the usual error.", "The crystal lies 73 meV per atom above another structure of this formula, one built by analogy with a form of TeO₂, in space group Pbca."]}, "run_times": {"this_property": ["Our DFT code, r²SCAN DFPT permittivity and Born charges with their ground state (3 atoms, 6×6×6 k-mesh, 6×6×6 k-mesh for the field's response in a reduced basis, 10×10×10 k-mesh for the sum of the electric susceptibility): 26 s on 4 vCPUs (AMD EPYC).", "Our DFT code, RPA@r²SCAN dielectric matrix at one q-point with its ground state (3 atoms, 2×2×2 k-mesh, 364 empty bands, 150 eV screening cutoff): 3 s on 4 vCPUs (Intel Xeon).", "Our DFT code, DD-RSH-CAM single point (3 atoms, 6×6×6 k-mesh): 8 s on 16 vCPUs (Intel Xeon).", "Our DFT code, DD-RSH-CAM's screened stand-in single point with band energies (3 atoms, 6×6×6 k-mesh, bands at 2 k-points): 6 s on 16 vCPUs (AMD EPYC).", "Our DFT code, r²SCAN single point (3 atoms, 6×6×6 k-mesh): 2 s on 4 vCPUs (AMD EPYC).", "Our DFT code, HSE06 single point with band energies (3 atoms, 6×6×6 k-mesh, bands at 2 k-points): 9 s on 16 vCPUs (AMD EPYC).", "Our DFT code, r²SCAN single point with band energies (3 atoms, 432 k-points, bands at 4 k-points): 2 s on 4 vCPUs (AMD EPYC).", "Our DFT code, r²SCAN DFPT Γ-point phonons, permittivity and Born charges with their ground state (3 atoms, 6×6×6 k-mesh, 6×6×6 k-mesh for the field's response in a reduced basis, 10×10×10 k-mesh for the sum of the electric susceptibility): 22 s on 4 vCPUs (Intel Xeon 6975P-C).", "Our DFT code, r²SCAN DFPT Γ-point phonons with their ground state (3 atoms, 1,024 k-points): 1.9 min on 4 vCPUs (AMD EPYC 7R43).", "pydefect, finite-size charge corrections, 24 runs: 1 to 3 s each on 4 vCPUs, summing to 55 s.", "Its runs, timed or not, include those on the perfect crystal, and the semilocal search for the defect's structures."]}}